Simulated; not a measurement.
{"formula": "Hg4TeSe3", "space_group": "Pmn2_1", "property": "surface energy and work function", "of": {"face": "(1 0 0)", "terminations": ["Hg2TeSe, with Hg2Se2 at 2.20 Å beneath it as cut", "Hg2Se2, with Hg2TeSe at 2.20 Å beneath it as cut"]}, "method": {"name": "r²SCAN+rVV10 on a slab", "program": "dft", "known_error": "In our r²SCAN tests, work functions were 0.2 eV too low on average and up to 0.7 (37 faces of 16 crystals), and five elements' mean surface energies within 21% of measurement; compounds' are untested."}, "notes": ["The surface stress is rough: in our test on one face of a metal, it went from 0.8 to 1.9 N/m with the mesh and the thickness.", "The cut breaks 5.4 Hg–Se (2.66 to 2.68 Å) and 1.8 Hg–Te (2.80 Å) bonds per nm², for the two new faces together.", "The slab's two sides differ, so its energy and stress are their means, and any pair of numbers is in the order of the terminations.", "The slab is bare and stoichiometric. A learned potential (PET-OMat) chose its cut and starting positions, from which r²SCAN+rVV10 relaxed it, with its middle held. A reconstruction may have been missed, and no other thickness was tried.", "The values leave out spin–orbit coupling.", "The remaining notes are on the crystal's structure and ground state.", "The ground state's band edges weren't searched for again with spin–orbit coupling, so its gap with that may be too wide. The ground state's two gaps alone don't show whether spin–orbit coupling has inverted the bands."], "caution": "Some of these results are doubtful; see the notes after them.", "values": {"mean_surface_energy_J_per_m2": 0.24, "work_function_eV": null, "mean_tensile_surface_stress_averaged_over_directions_N_per_m": 0.2, "outer_atoms_move_out_from_slab_middle_A": [{"Hg": -0.61, "Te": 0.27, "Se": 0.17}, {"Hg": {"least": -0.3, "greatest": -0.2}, "Se": -0.06}]}, "structure": {"cell": {"a": 8.812, "b": 7.63, "c": 7.231}, "sites": [["Hg", "2a", 0, 0.1567, 0], ["Hg", "2a", 0, 0.8169, 0.4821], ["Hg", "4b", 0.2425, 0.661, 0.9761], ["Te", "2a", 0, 0.1645, 0.6102], ["Se", "2a", 0, 0.825, 0.1116], ["Se", "4b", 0.2473, 0.3343, 0.1078]], "relaxed_in": "r²SCAN+rVV10", "starting_structure": "a calculated one from the Alexandria database", "slab": {"atoms": 32, "thickness_A": 17.6, "surface_cell": {"a": 7.23, "b": 7.63, "gamma": 90.0}}}, "ground_state": {"method": "r²SCAN+rVV10", "program": "dft", "energy_above_hull_meV_per_atom": 27, "magnetic_order": "none"}, "notes_on_the_results": {"notes": ["The crystal has next to no gap, but the slab has one of 0.49 eV, and its Fermi level is taken at the middle of that. So its levels are unreliable, and aren't given as values.", "Relaxing moves Hg atoms by up to 1.5 Å, so the values are of a face that has rearranged, and may no longer end as it was cut.", "The atoms of so soft a crystal can stay where the learned potential left them, with forces under the limit, so the outer atoms' moves are unsure.", "The remaining notes are on the crystal's structure and ground state.", "The ground state's bands, in r²SCAN+rVV10, touch or overlap only slightly, and that functional can close a real gap."]}, "run_times": {"this_property": ["The learned potential PET-OMat, first guess at the structure, which DFT may not use (16 atoms): 13 s on 4 vCPUs (AMD EPYC).", "The learned potential PET-OMat, screening and relaxations of candidate slabs, 4 runs (at most 112 atoms): from 57 s (1 face) to 6.2 min (13 faces) on 16 vCPUs (AMD EPYC), summing to 9.6 min.", "r²SCAN+rVV10 relaxation in a fixed cell, 4 runs (32 atoms, cell with vacuum): from 73 s (25 k-points, 6 steps) to 3.5 min (25 k-points, 11 steps) on 16 vCPUs, summing to 8.7 min.", "r²SCAN+rVV10 relaxation in a fixed cell (32 atoms, 25 k-points, cell with vacuum, 12 steps): 12 s on one H100 GPU.", "r²SCAN+rVV10 single point, 5 runs: from 36 s (16 atoms, 504 k-points) to 1.9 min (32 atoms, 56 k-points, cell with vacuum) on 16 vCPUs (AMD EPYC), summing to 6.3 min.", "r²SCAN+rVV10 single point (32 atoms, 40 k-points, cell with vacuum): 6.0 min on 4 vCPUs (Intel Xeon 6975P-C).", "r²SCAN+rVV10 single point, 2 runs (32 atoms, cell with vacuum): 5 s (56 k-points) and 6 s (64 k-points) on one H100 GPU.", "r²SCAN+rVV10 single point with band energies, 3 runs (32 atoms, cell with vacuum): from 56 s (56 k-points, bands at 16 k-points) to 4.1 min (40 k-points, bands at 14 k-points) on 16 vCPUs, summing to 7.5 min.", "Together these used 9.0 vCPU-hours and 23 s of an H100.", "These runs were for 5 cuts of its faces together."]}}